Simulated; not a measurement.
{"formula": "K4OBr2", "space_group": "I4/mmm", "property": "phonon spectrum", "method": {"name": "harmonic phonons by finite displacements in r²SCAN+rVV10", "program": "The DFT code for the forces and phonopy 4.13 for the interpolation, with our own scripts for the force constants and sums", "known_error": "In our tests of r²SCAN on insulators without moments, the highest optical frequency at Γ, without any longitudinal shift, was typically 1.3% from the measured one (91 crystals) and the entropy at 298 K 1.2% (62), with nine in ten within about 6 and 4%, but one soft polar mode was 30% too low."}, "notes": ["The force constants are from frozen waves at 10 distinct wavevectors, on a superlattice that is at least 14 Å across.", "The LO–TO splitting is from Born charges and ε∞ found by perturbation theory with r²SCAN.", "The optical frequencies at Γ are without the shift of the longitudinal modes.", "The sums over the modes are given whether or not the crystal survives to each temperature, and leave out anharmonicity and thermal expansion.", "An instability between the calculated wavevectors could be missed, as could a weak one to a uniform strain.", "The Debye temperature is that of a Debye spectrum with the same mean frequency, and can lie far from the usual one, which rests on the sound waves.", "The dispersion's lines are in the reciprocal axes of the conventional cell, and run from Γ up to the wave that doubles the primitive cell. A point with * is interpolated, which is least sure for the lowest branches, and can make a real mode imaginary. At ζ = 0 the longitudinal modes have their shift for that direction.", "Wavevectors q are in the reciprocal axes of the conventional cell.", "The remaining notes are on the crystal's structure and ground state.", "The gap in r²SCAN+rVV10 is typically 20 to 30% too narrow, by our tests."], "values": {"has_imaginary_modes": false, "highest_frequency_cm-1": 354, "optical_frequencies_at_gamma_cm-1": [53, 53, 55, 55, 71, 71, 77, 79, 79, 89, 102, 135, 135, 154, 170, 290, 301, 301], "highest_longitudinal_frequency_at_gamma_cm-1": 350, "frequencies_at_zone_boundary_cm-1": {"q = (0, 0, 1)": [20, 20, 49, 49, 60, 60, 66, 66, 70, 76, 77, 80, 80, 90, 135, 135, 153, 187, 301, 301, 339], "q = (1/2, 1/2, 0)": [31, 38, 44, 56, 60, 60, 69, 69, 72, 77, 83, 107, 110, 124, 130, 151, 174, 240, 292, 341, 341], "q = (1/2, 0, 1/2)": [42, 47, 48, 51, 54, 67, 68, 68, 75, 77, 87, 89, 114, 125, 129, 133, 156, 220, 289, 303, 352]}, "dispersion_cm-1": {"(ζ, 0, 0)": {"ζ = 0": [0, 0, 0, 53, 53, 55, 64, 71, 71, 77, 79, 89, 94, 102, 135, 154, 158, 170, 290, 301, 350], "ζ = 1/4*": [25, 27, 51, 53, 54, 56, 61, 69, 70, 83, 85, 89, 107, 117, 133, 148, 157, 189, 287, 303, 354], "ζ = 1/2": [42, 47, 48, 52, 54, 66, 67, 68, 75, 80, 85, 89, 113, 125, 129, 133, 156, 220, 289, 303, 352], "ζ = 3/4*": [33, 42, 51, 53, 58, 59, 65, 69, 76, 77, 80, 83, 96, 108, 134, 145, 167, 184, 303, 311, 336], "ζ = 1": [20, 20, 49, 49, 60, 60, 66, 66, 70, 76, 77, 80, 80, 90, 135, 135, 153, 187, 301, 301, 339]}, "(ζ, ζ, 0)": {"ζ = 0": [0, 0, 0, 53, 53, 55, 64, 71, 71, 77, 79, 89, 94, 102, 135, 154, 158, 170, 290, 301, 350], "ζ = 1/8*": [15, 28, 37, 55, 56, 56, 61, 69, 70, 79, 86, 88, 103, 106, 147, 151, 156, 175, 288, 304, 351], "ζ = 1/4": [29, 43, 49, 55, 59, 59, 62, 67, 73, 78, 82, 99, 105, 122, 142, 153, 167, 196, 287, 316, 349], "ζ = 3/8*": [34, 41, 46, 59, 60, 60, 67, 67, 69, 78, 83, 107, 107, 128, 130, 152, 174, 226, 290, 333, 344], "ζ = 1/2": [31, 38, 44, 56, 60, 60, 69, 69, 72, 77, 83, 107, 110, 124, 130, 151, 174, 240, 292, 341, 341]}, "(0, 0, ζ)": {"ζ = 0": [0, 0, 0, 53, 53, 55, 55, 71, 71, 77, 79, 79, 89, 123, 135, 135, 154, 170, 301, 301, 344], "ζ = 1/4*": [7, 7, 21, 53, 53, 55, 55, 71, 71, 77, 79, 79, 88, 119, 135, 135, 153, 173, 301, 301, 343], "ζ = 1/2": [14, 14, 40, 51, 51, 57, 57, 69, 69, 77, 79, 79, 84, 110, 135, 135, 153, 180, 301, 301, 341], "ζ = 3/4*": [19, 19, 50, 50, 58, 59, 59, 67, 67, 77, 79, 80, 80, 98, 135, 135, 153, 185, 301, 301, 339], "ζ = 1": [20, 20, 49, 49, 60, 60, 66, 66, 70, 76, 77, 80, 80, 90, 135, 135, 153, 187, 301, 301, 339]}}, "density_of_states": {"bin_width_cm-1": 20, "percent_of_modes": [0, 6, 19, 23, 9, 7, 7, 7, 3, 1, 2, 1, 0, 0, 4, 4, 2, 4]}, "mean_frequency_cm-1": 123, "mean_frequency_by_element_cm-1": {"K": 110, "O": 291, "Br": 65}, "debye_temperature_of_the_mean_frequency_K": 236, "widest_gap_cm-1": 46, "branch_groups": [{"branches": 18, "range_cm-1": [0, 240], "kinetic_energy_percent": {"K": 64, "Br": 33}}, {"branches": 3, "range_cm-1": [286, 354], "kinetic_energy_percent": {"O": 85, "K": 15}}], "zero_point_energy_meV_per_atom": 22.9, "vibrational_free_energy_meV_per_atom": {"50 K": 21, "100 K": 13, "200 K": -16, "298 K": -56, "600 K": -225, "1000 K": -507}, "vibrational_entropy_J_per_K_mol_atoms": {"50 K": 9.0, "100 K": 20.3, "200 K": 34.9, "298 K": 44.3, "600 K": 61.3, "1000 K": 74.0}, "isochoric_heat_capacity_J_per_K_mol_atoms": {"50 K": 13.0, "100 K": 19.1, "200 K": 22.8, "298 K": 23.9, "600 K": 24.7, "1000 K": 24.8}, "isochoric_specific_heat_at_298_K_J_per_g_K": 0.504, "mean_on_site_force_constant_N_per_m": {"K": 37, "O": 85, "Br": 22}, "rms_displacement_along_one_axis_at_298_K_Å": {"K": 0.194, "O": 0.127, "Br": 0.176}, "rms_displacement_along_one_axis_at_0_K_Å": {"K": 0.073, "O": 0.066, "Br": 0.06}, "rms_displacement_by_axis_at_298_K_Å": {"K": {"c": 0.185, "perpendicular to c": 0.199}, "O": {"c": 0.143, "perpendicular to c": 0.118}, "Br": {"c": 0.149, "perpendicular to c": 0.187}}}, "structure": {"cell": {"a": 5.092, "c": 16.386}, "sites": [["K", "4c", 0, 0.5, 0], ["K", "4e", 0, 0, 0.1551], ["O", "2a", 0, 0, 0], ["Br", "4e", 0, 0, 0.356]], "relaxed_in": "r²SCAN+rVV10", "starting_structure": "a measured one from the Crystallography Open Database"}, "ground_state": {"method": "r²SCAN+rVV10", "program": "dft", "energy_above_hull_meV_per_atom": 2, "magnetic_order": "none"}, "notes_on_the_results": {"notes": ["The zone's boundary is listed only where a wave doubles the cell. The softest mode there has 51% of its kinetic energy on Br and 45% on K, and moves the atoms mostly perpendicular to c."]}, "run_times": {"this_property": ["r²SCAN+rVV10 single point (7 atoms, 256 k-points): 21 s on 4 vCPUs (Intel Xeon).", "r²SCAN+rVV10 single point, 48 runs: from 5 s (7 atoms, 256 k-points) to 1.7 min (28 atoms, 64 k-points) on 16 vCPUs, summing to 24 min.", "r²SCAN DFPT permittivity and Born charges with their ground state (7 atoms, 100 k-points, further k-points of its own for the field's response): 13 s on 16 vCPUs (AMD EPYC).", "phonopy, phonon spectrum and thermal properties from given force constants (7 atoms): 1 s on 4 vCPUs (AMD EPYC).", "phonopy, phonon density of states from given force constants (7 atoms): 1 s on 4 vCPUs (AMD EPYC).", "phonopy, phonon dispersion from given force constants (7 atoms): 1 s on 4 vCPUs (AMD EPYC).", "Together these used 6.6 vCPU-hours."]}}